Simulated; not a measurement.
{"formula": "Ca2MgH6", "space_group": "P-3m1", "property": "refractive index and optical absorption", "method": {"name": "r²SCAN by independent particles, moved to HSE06's gap, without excitons, local fields, phonons or spin–orbit coupling", "program": "dft", "known_error": "In our tests on 54 crystals with direct gaps over 1.2 eV, it missed the refractive index measured below the gap by 3% on average, while Abbe numbers were about a quarter too high, and absorption near the edge was often only half the measured."}, "notes": ["The onsets share the error of HSE06's gap. In our tests on 150 semiconductors to which it gave 1 to 4 eV, HSE06 missed the measured gap by 0.3 eV on average, and was up to about 1 eV too narrow in ionic ones.", "The remaining notes are on the crystal's structure and ground state.", "The gap in r²SCAN is typically 20 to 30% too narrow, by our tests."], "structure": {"cell": {"a": 5.281, "c": 3.854}, "sites": [["Ca", "2d", "1/3", "2/3", 0.2606], ["Mg", "1a", 0, 0, 0], ["H", "6i", 0.1826, 0.8174, 0.7582]], "relaxed_in": "r²SCAN", "starting_structure": "a calculated one from the Alexandria database"}, "values": {"refractive_index_at_long_wavelengths": 2.09, "electronic_permittivity": 4.37, "refractive_index_at_589_nm": 2.18, "refractive_index_at_589_nm_by_polarisation": {"across c": 2.17, "along c": 2.21}, "birefringence_at_long_wavelengths": 0.028, "birefringence_at_589_nm": 0.035, "abbe_number": 16, "onset_of_direct_absorption_at_1_per_μm_eV": 4.03, "onset_above_band_gap_eV": 1.1, "onset_of_direct_absorption_at_10_per_μm_eV": 4.28, "direct_absorption_at_589_nm_per_μm": 0, "efficiency_of_an_ideal_solar_cell_0.5_μm_thick_by_direct_absorption_percent": 0.0}, "ground_state": {"method": "r²SCAN", "program": "dft", "energy_above_hull_meV_per_atom": 42, "magnetic_order": "none"}, "notes_on_the_results": {"notes": ["Every transition is moved up by 0.58 eV, which makes the least direct gap 3.64 eV, as in HSE06. The band gap in HSE06 is 2.93 eV, and without phonons nothing is absorbed between the two.", "The transition across r²SCAN's least direct gap, at K, is weak: its Kane energy 2|p|²/m is 0.05 eV, as a mean over polarisations (0.00 across c and 0.14 along c). The first transition at that point whose mean Kane energy is 1 eV or more lies 0.39 eV higher.", "Direct absorption that is under 1 per μm, but can still matter in a thick piece, begins at the least direct gap of 3.64 eV.", "Some polarisation reaches 1 per μm at 4.01 eV, and at 4.25 eV all of them do, a spread of 0.24 eV. By axis, it is first reached at 4.25 eV across c and 4.01 eV along c.", "Up to 11 eV, the mean ε₂, smoothed by 0.1 eV, has a peak of 8.1 at 6.1 eV.", "Sunlight (AM1.5G) offers 2.3 mA/cm² above the band gap of 2.93 eV, of which a film 500 nm thick on a mirror, with no reflection at its front, absorbs 0.0 by direct transitions. With only the radiative loss of a perfect absorber with that gap, a film's efficiency would be 0.0%. With so indirect a gap a real film also absorbs with a phonon's help, as silicon does, and could be far more efficient."]}, "run_times": {"this_property": ["HSE06 single point with band energies (9 atoms, 150 k-points, bands at 4 k-points): 11 s on 16 vCPUs (Intel Xeon).", "r²SCAN single point with independent-particle optics (9 atoms, 243 k-points, 51 bands, k·p interpolation between the k-points): 16 s on 4 vCPUs (AMD EPYC).", "r²SCAN single point with independent-particle optics (9 atoms, 243 k-points, 1 k-point for the optics, 24 empty bands): 4 s on 4 vCPUs (AMD EPYC).", "Together these used 4.3 vCPU-minutes."]}}